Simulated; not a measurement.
{"formula": "AlHS", "space_group": "Pnnm", "property": "band gap", "method": {"name": "HSE06, without phonons or spin–orbit coupling, but for the values that name the coupling", "program": "dft", "known_error": "In our tests on crystals other than halides to which it gave 4 to 6 eV, HSE06 missed 14 measured band gaps by 0.4 eV on average, nearly always too narrow, and 28 edges of absorption by as much, either way."}, "structure": {"cell": {"a": 4.807, "b": 11.689, "c": 3.635}, "sites": [["Al", "4g", 0.031, 0.1602, 0], ["H", "4g", 0.2423, 0.0576, 0], ["S", "4g", 0.2409, 0.3382, 0]], "relaxed_in": "r²SCAN+rVV10", "starting_structure": "a calculated one, made by putting other elements into a structure from the Materials Project or the Crystallography Open Database and relaxing it with the learned potential PET-OMat"}, "values": {"band_gap_eV": 4.4, "gap_type": "direct", "valence_top_at": "Γ", "conduction_bottom_at": "Γ", "least_direct_gap_eV": 4.4, "band_gap_with_spin_orbit_eV": 4.4}, "ground_state": {"method": "r²SCAN+rVV10", "program": "dft", "energy_above_hull_meV_per_atom": 41, "band_gap_eV": 3.79, "magnetic_order": "none"}, "notes_on_the_results": {"notes": ["Spin–orbit coupling doesn't change the gap in r²SCAN on this structure, and so is taken not to change HSE06's."]}, "run_times": {"this_property": ["HSE06 single point with band energies (12 atoms, 30 k-points, bands at 6 k-points): 18 s on 16 vCPUs (AMD EPYC).", "r²SCAN single point, 2 runs (12 atoms): 5 s (48 k-points) and 8 s (210 k-points) on 4 vCPUs (AMD EPYC).", "r²SCAN single point with band energies, 2 runs (12 atoms, 48 k-points): 5 s (bands at 4 k-points) and 7 s (bands at 86 k-points) on 4 vCPUs (AMD EPYC).", "r²SCAN+SOC single point with band energies (12 atoms, 48 k-points, with a search for the band edges over many further k-points): 4 s on 16 vCPUs (AMD EPYC).", "Together these used 7.5 vCPU-minutes.", "Of these, the runs added for a study of the band edges with spin–orbit coupling (methods run: r²SCAN, r²SCAN+SOC) used 2.7 vCPU-minutes.", "A calculation may also rest on runs that weren't added for it."]}}